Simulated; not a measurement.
{"formula": "MgCu", "space_group": "R-3m", "property": "relaxed structure and formation energy", "method": {"name": "r²SCAN", "program": "dft", "known_error": "On alloys and other crystals with few anions or none in our tests, it missed measured formation enthalpies by 0.05 eV per atom and volumes by 1.5% on average. Its competing phases and elements may have used any of our builds. Put on one zero, their energies agreed within 0.13 meV per atom in nine of ten, but about one magnetic run in fifty ended in another state."}, "notes": ["A learned potential took the relaxation's first steps, and DFT finished it. No distortion of lower symmetry was looked for, except any that an order of spins or orbitals brings, so the crystal may be unstable against one.", "The hull is built from a list of measured and predicted phases of these elements, in the same method. Most of those were relaxed by a learned potential and then loosely by DFT, which in a few left the potential's cell as it was.", "In our tests the cohesive energies of 22 transition metals missed by 0.4 eV per atom on average, and a compound carries its elements' errors in proportion.", "The states at the Fermi level are averaged over about 0.1 eV.", "A label such as Mg1 counts that element's sites, in the structure's order.", "The formation energy is relative to hcp Mg and fcc Cu."], "structure": {"cell": {"a": 5.07, "c": 12.636}, "sites": [["Mg", "3a", 0, 0, 0], ["Mg", "6c", 0, 0, 0.3822], ["Cu", "9d", 0.5, 0, 0.5]], "relaxed_in": "r²SCAN", "before_relaxation": {"source": "a calculated one from the Alexandria database", "space_group": "R-3m", "cell": {"a": 5.132, "c": 12.686}, "sites": [["Mg", "3a", 0, 0, 0], ["Mg", "6c", 0, 0, 0.3813], ["Cu", "9d", 0.5, 0, 0.5]]}}, "values": {"formation_energy_eV_per_atom": -0.063, "energy_above_hull_meV_per_atom": 48, "cohesive_energy_eV_per_atom": 2.87, "band_gap_eV": 0.0, "states_at_fermi_level_per_eV_per_atom": 0.44, "unenhanced_sommerfeld_coefficient_mJ_per_K2_per_mol_of_atoms": 1.03, "density_g_per_cm3": 4.67, "volume_Å3_per_atom": 15.63, "magnetic_order": "none", "dimensions_of_bonding": 3, "is_polar": false, "nearest_neighbours_Å": {"Cu–Cu": 2.54, "Mg–Cu": 2.56}, "neighbours": {"Mg1": "6 Cu at 2.56 Å and 6 Mg at 2.99 Å [icosahedron]", "Mg2": "9 Cu (6 at 2.94 and 3 at 3.09 Å) and 7 Mg (1 at 2.98, 3 at 2.99 and 3 at 3.18 Å)", "Cu": "4 Cu at 2.54 Å and 8 Mg (2 at 2.56, 4 at 2.94 and 2 at 3.09 Å) [icosahedron]"}, "lowest_mixture_of_other_formulas": [{"formula": "MgCu2", "space_group": "Fd-3m", "share_of_atoms": 0.5, "formation_energy_eV_per_atom": -0.126, "structure_is_from": "the Materials Project"}, {"formula": "Mg2Cu", "space_group": "Fddd", "share_of_atoms": 0.5, "formation_energy_eV_per_atom": -0.095, "structure_is_from": "the Materials Project"}], "energy_above_that_mixture_meV_per_atom": 48}, "notes_on_the_results": {"notes": ["Another structure of this formula, one from the Materials Project in space group Pm-3m, lies 1 meV per atom above the crystal, which counts as a tie, and its volume is about 3% smaller.", "No lower state came from starting with parallel spins."]}, "run_times": {"relaxation_and_ground_state": ["The learned potential PET-MAD, first guess at the structure, which DFT may not use (6 atoms): 13 s on 4 vCPUs (AMD EPYC).", "r²SCAN single point, 5 runs (6 atoms): from 5 s (7×7×7 k-mesh, light settings) to 11 s (1,024 k-points) on 4 vCPUs, summing to 41 s.", "r²SCAN relaxation (6 atoms, 432 k-points, 8 steps): 13 s on 4 vCPUs (AMD EPYC).", "r²SCAN single point with band energies (6 atoms, 8×8×8 k-mesh, bands at 247 k-points): 17 s on 4 vCPUs (Intel Xeon).", "Together these used 5.6 vCPU-minutes."]}}